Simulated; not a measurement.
{"about": "The threshold displacement energy is the least kinetic energy that one atom of a crystal has to be given for a defect to be left behind. It decides which ions and electrons damage the crystal in plasma etching, ion implantation and electron microscopy, and it depends strongly on the direction of the kick.", "case": "Al, bonded to 4 Sb, in AlSb (zinc blende structure), kicked in one direction (about 3° off [1 1 0], 38° from pointing at a bonded neighbour)", "series": ["Displacing Al, bonded to 4 Sb, in AlSb (zinc blende structure), as the kick's direction (indexed in cubic axes) changes", "Displacing an atom A, bonded to 4 X, in crystals AX of the zinc blende structure, with the kick's direction fixed (about 3° off [1 1 0], 38° from pointing at a bonded neighbour), as the crystal changes"], "method": "Born–Oppenheimer molecular dynamics in r²SCAN, in VASP (plane waves to 300 eV, the PAW files Al, Sb, one mean-value k-point, no spin, and Gaussian smearing of 0.1 eV), in a cell of 144 atoms at the lattice constants of r²SCAN. One atom of the relaxed crystal is given the kick, and our own velocity Verlet integrator moves the atoms on VASP's forces. Friction on the half of the atoms that lie farthest from the kick stands in for the rest of the crystal. A trajectory ends once every atom is back on a site of its own element, though not necessarily its first one, or once the damage has stopped changing. What is left is then relaxed, and counts as damage if an atom is still out of place and the cell lies over 0.5 eV above the perfect one. The kick is raised in strides of 20%, or more while no atom gets far, and the first stride that leaves damage is halved. Where an atom first went over 1.8 bonds and came back, at under two thirds of the threshold, the kicks 9.5% on either side are tried too.", "limits": "The nuclei are classical and start at rest, with no thermal or zero-point motion, which would blur the threshold. The electrons stay in their lowest state without spin, so excited states and doping play no part. The cell as a whole is neutral, though a vacancy and an interstitial in it can take opposite charges. Damage counts as lasting if it's still there at the end, however small the barrier to its healing, so much of it may not survive at room temperature. A stronger kick doesn't always leave more damage, and a narrow window of damage can be missed between the kicks that were tried, or below them.", "tests_of_the_method": "The cell's size, the friction and the rules for ending a trajectory were tested without DFT, on 180 thresholds in eight classical models of Si, diamond, SiC, GaN, CdTe, quartz and MgO, against longer runs in cells of about 4,000 atoms with no friction, and with the damage relaxed in both. Of the thresholds for any damage, 60% were the same and 86% within 20%, but 8% differed by over a factor of 1.5, and those for a vacancy and an interstitial did about as well. In the same models a search in steps of 9.5% found a lower window of damage in a tenth of the cases, a median 30% lower. The PAW files' errors at short range are from two free atoms' energy in r²SCAN, in VASP at 400 eV, less that with all electrons, in PySCF. Of 24 relaxed vacancy–interstitial pairs that were drawn at random (in Al2O3, AlN, GaAs, Ge, MgO, Si3N4, SiC, SiGe, SiO2), and run for 0.5 ps at about 250 K, 24 lasted. ", "lab_check": "In tetrahedral semiconductors this method passed its check against measurements. It sets r²SCAN's least threshold for a vacancy and an interstitial, over 10 to 16 directions, against one study's least threshold for each atom, as measured by irradiation with electrons: Si in Si, 10.4 against 12.9 eV (−19%, Loferski and Rappaport, Phys. Rev. 111, 432 (1958)); Ge in Ge, 9.52 against 14.5 eV (−34%, Loferski and Rappaport, Phys. Rev. 111, 432 (1958)); C in diamond, 31.1 against 35 eV (−11%, Phys. Rev. B 14, 3690 (1976)); C in SiC (3C), 18 against 21 eV (−14%, Limoge, C. R. Physique 9, 370 (2008)); As in GaAs, 10.4 against 10 eV (+4%, Barry et al., IEEE Trans. Nucl. Sci. 37, 1726 (1990)); P in InP, 10.4 against 8 eV (+30%, Massarani and Bourgoin, Phys. Rev. B 34, 2470 (1986)); Ga in GaN, 23.7 against 19 eV (+25%, IEEE Trans. Nucl. Sci. (2002)). The median error is 19%, against a pass mark of 25%. Of the 13 pairs whose measured values differ by a factor of 1.5 or more, 11 are in the right order, against a mark of 80%, and the error in their log ratios is 32% of those ratios' size, against a mark of 50%. Our rule for an empty site was changed after InP's first results had been seen. That is 7 of the 14 atoms that were planned, and the rest were left out for their cost and their little use in chips. Indium in InP wasn't among them, as its two measurements disagree (3 to 4 eV, and 6.7), but our 10.4 eV is at least 55% over both, and with 6.7 the pairs' order would just miss its mark. Our damage may be among any element and has to last only a picosecond or less, whereas a measurement is put down to one element, and sees only defects that last far longer.", "crystal_in_r²SCAN": {"name": "AlSb (zinc blende structure)", "axes_in_which_directions_are_indexed_Å": {"a": [6.181, 0.0, 0.0], "b": [0.0, 6.181, 0.0], "c": [0.0, 0.0, 6.181]}, "volume_per_atom_Å³": 29.52, "masses_Da": {"Al": 26.98, "Sb": 121.76}, "shortest_distance_between_the_supercell's_images_Å": 18.0, "the_struck_atom's_bonds_Å": {"Sb": [2.68, 2.68, 2.68, 2.68]}, "the_struck_atom's_Bader_charge": 1.7, "mean_Bader_charges": {"Al": 1.7, "Sb": -1.7}}, "direction": {"name": "about 3° off [1 1 0], 38° from pointing at a bonded neighbour", "unit_vector": [0.698, 0.714, -0.051], "atoms_near_its_line": [{"element": "Sb", "ahead_Å": 0.1, "aside_Å": 2.67}, {"element": "Sb", "ahead_Å": 2.1, "aside_Å": 1.66}, {"element": "Al", "ahead_Å": 4.36, "aside_Å": 0.23}, {"element": "Sb", "ahead_Å": 4.42, "aside_Å": 2.59}, {"element": "Sb", "ahead_Å": 4.47, "aside_Å": 2.51}]}, "threshold_displacement_energy_in_r²SCAN": {"for_any_lasting_damage": {"eV": 11.4, "between_eV": [10.9, 11.9]}, "for_a_vacancy_and_an_interstitial": {"eV": 23.7, "between_eV": [22.6, 24.8]}, "about": "Each is the middle of the two kicks that it lies between. The second needs an empty site: one that is left over when as many sites as possible are each given an atom of their own, within 0.8 of their shortest bond, or 0.65 for an atom of another element that has a nearer site. The second is usually sought up to three times the first, or 153 eV. The first also counts switched bonds and swapped atoms, if they cost over 0.5 eV. Either counts damage among any of the crystal's elements, and not only the struck one."}, "kicks_tried_in_r²SCAN": [{"kick_eV": 6.91, "outcome": "no damage: the crystal healed", "farthest_move_of_the_struck_atom_Å": 3.11, "most_kinetic_energy_of_another_atom_eV": 1.0, "fs": 225, "steps": 71, "drift_in_energy_as_percent_of_the_kick": 0.6}, {"kick_eV": 8.29, "outcome": "no damage: the crystal healed", "farthest_move_of_the_struck_atom_Å": 3.44, "most_kinetic_energy_of_another_atom_eV": 1.6, "fs": 321, "steps": 99, "drift_in_energy_as_percent_of_the_kick": 0.3}, {"kick_eV": 9.95, "outcome": "no damage: the crystal healed", "farthest_move_of_the_struck_atom_Å": 5.62, "most_kinetic_energy_of_another_atom_eV": 1.4, "fs": 786, "steps": 193, "drift_in_energy_as_percent_of_the_kick": 0.1}, {"kick_eV": 10.9, "outcome": "no damage: the crystal healed", "farthest_move_of_the_struck_atom_Å": 5.86, "most_kinetic_energy_of_another_atom_eV": 1.7, "fs": 773, "steps": 216, "drift_in_energy_as_percent_of_the_kick": -0.5}, {"kick_eV": 11.9, "outcome": "damage with no empty site (atoms on another element's site: 1 Al and 1 Sb)", "farthest_move_of_the_struck_atom_Å": 7.13, "most_kinetic_energy_of_another_atom_eV": 1.4, "stored_energy_eV": 2.57, "fs": 1421, "steps": 329, "drift_in_energy_as_percent_of_the_kick": -0.5}, {"kick_eV": 14.3, "outcome": "no damage: the crystal healed", "farthest_move_of_the_struck_atom_Å": 6.11, "most_kinetic_energy_of_another_atom_eV": 2.0, "fs": 614, "steps": 177, "drift_in_energy_as_percent_of_the_kick": -0.4}, {"kick_eV": 17.2, "outcome": "no damage: the crystal healed", "farthest_move_of_the_struck_atom_Å": 6.29, "most_kinetic_energy_of_another_atom_eV": 3.6, "fs": 326, "steps": 139, "drift_in_energy_as_percent_of_the_kick": -0.1}, {"kick_eV": 20.6, "outcome": "no damage: the crystal healed, after 2 Al atoms had changed places", "farthest_move_of_the_struck_atom_Å": 6.45, "most_kinetic_energy_of_another_atom_eV": 4.1, "fs": 439, "steps": 152, "drift_in_energy_as_percent_of_the_kick": -0.2}, {"kick_eV": 22.6, "outcome": "no damage: the crystal healed", "farthest_move_of_the_struck_atom_Å": 6.85, "most_kinetic_energy_of_another_atom_eV": 4.1, "fs": 865, "steps": 250, "drift_in_energy_as_percent_of_the_kick": -0.3}, {"kick_eV": 24.8, "outcome": "damage (empty sites: 1 Al; atoms between sites or sharing one: 1 Al)", "farthest_move_of_the_struck_atom_Å": 9.62, "most_kinetic_energy_of_another_atom_eV": 4.2, "stored_energy_eV": 4.79, "fs": 1825, "steps": 458, "drift_in_energy_as_percent_of_the_kick": -0.6}], "course_of_the_weakest_damaging_kick_in_r²SCAN": {"kick_eV": 11.9, "columns": ["fs", "the struck atom's distance from its site, Å", "its kinetic energy, eV", "the cell's potential energy, eV"], "rows": [[3.67, 0.34, 11.44, 0.46], [4.92, 0.45, 11.08, 0.82], [7.47, 0.67, 10.03, 1.85], [11.6, 1.0, 7.96, 3.83], [16.24, 1.32, 6.77, 4.63], [24.18, 1.81, 7.49, 3.17], [36.68, 2.59, 6.57, 4.01], [54.65, 3.61, 3.97, 6.5], [82.2, 4.73, 3.01, 6.56], [123.82, 6.0, 0.39, 8.52], [182.05, 5.86, 0.19, 9.54], [269.7, 6.51, 0.3, 8.03], [406.05, 7.01, 0.23, 7.8], [610.58, 5.86, 0.11, 7.51], [914.6, 4.04, 0.46, 5.05], [1367.49, 4.07, 0.23, 5.32]], "highest_potential_energy": {"eV": 9.8, "as_percent_of_the_kick": 82, "fs": 167.4, "the_struck_atom's_distance_from_its_site_Å": 5.72}, "most_kinetic_energy_of_another_atom": {"element": "Sb", "eV": 1.38, "fs": 425.5}, "closest_approaches_Å": {"Al–Al": 2.24, "Al–Sb": 2.01, "Sb–Sb": 2.65}, "error_of_the_PAW_files_for_two_free_atoms_that_close_as_percent_of_the_kick": {"Al–Sb": 0.3}}, "what_it_leaves_in_r²SCAN": {"kick_eV": 11.9, "the_struck_atom_ends": "on another site of its own element, 4.3 Å from its start", "empty_sites": [], "atoms_out_of_place": 2, "those_atoms": [{"atom": "another Al (number 50)", "moved_Å": 2.6, "nearest_site": "Sb", "from_that_site_Å": 0.24, "neighbours_Å": [["Al", 2.53], ["Al", 2.53], ["Al", 2.53], ["Sb", 2.69]]}, {"atom": "another Sb (number 1)", "moved_Å": 2.45, "nearest_site": "Al", "from_that_site_Å": 0.23, "neighbours_Å": [["Al", 2.69], ["Sb", 2.87], ["Sb", 2.87], ["Sb", 2.87]]}], "atoms_that_took_a_like_atom's_site": 1, "stored_energy_eV": 2.57, "stored_as_percent_of_the_kick": 22}, "what_the_weakest_kick_that_empties_a_site_leaves_in_r²SCAN": {"kick_eV": 24.8, "the_struck_atom_ends": "between sites, 9.2 Å from its start", "empty_sites": [{"element": "Al", "from_the_struck_atom's_site_Å": 4.37}], "atoms_out_of_place": 1, "those_atoms": [{"atom": "the struck Al (number 0)", "moved_Å": 9.2, "nearest_site": "Sb", "from_that_site_Å": 2.59, "from_the_nearest_empty_site_or_its_periodic_image_Å": 6.82, "neighbours_Å": [["Sb", 2.7], ["Sb", 2.72], ["Sb", 2.74], ["Sb", 2.76]]}], "atoms_that_took_a_like_atom's_site": 1, "stored_energy_eV": 4.79, "stored_as_percent_of_the_kick": 19}, "energies_by_method": {"about": "Single points in VASP, without spin, on the r²SCAN structures from the kick of 11.9 eV, each less the perfect cell's energy in the same method. They show how far the methods agree on the energies behind the threshold, and aren't thresholds themselves.", "potential_energy_of_its_highest_frame": {"r²SCAN": {"eV": 9.8}, "PBEsol": {"eV": 8.37, "percent_over_r²SCAN": -14.6}, "RPBE": {"eV": 8.71, "percent_over_r²SCAN": -11.1}, "HSE06": {"eV": 10.15, "percent_over_r²SCAN": 3.6}, "with_other_settings": {"r²SCAN on four k-points": {"eV": 9.79, "percent_over_r²SCAN": -0.1}}, "the_methods_agree_on_its_sign": true}, "energy_stored_in_the_relaxed_damage": {"r²SCAN": {"eV": 2.58}, "PBEsol": {"eV": 2.24, "percent_over_r²SCAN": -12.9}, "RPBE": {"eV": 2.25, "percent_over_r²SCAN": -12.7}, "HSE06": {"eV": 2.66, "percent_over_r²SCAN": 3.5}, "with_other_settings": {"r²SCAN on four k-points": {"eV": 2.59, "percent_over_r²SCAN": 0.5}}, "the_methods_agree_on_its_sign": true}, "spin": "In r²SCAN, a start from parallel moments on the atoms around the damage finds no lower state with spin."}, "projectiles_from_r²SCAN's_threshold_for_any_damage": {"about": "The least energy with which each could hand a free atom of this element 11.4 eV, in one head-on collision. These aren't a real ion's thresholds: it loses energy on its way in and pushes on several atoms at once, but in a compound can hand on more by way of another element's atom.", "ions_eV": {"H": 82.1, "He": 25.3, "B": 14.0, "F": 11.8, "Ar": 11.8, "As": 14.6, "Xe": 20.2}, "electron_keV": 125.0}, "repeats": [{"method": "r²SCAN as above, in steps of 9.5% down to half the threshold, to see whether the search had passed over a window of damage", "kicks_that_left_no_damage_eV": [5.76, 6.31, 6.91, 7.57, 8.29, 9.09, 9.95, 10.9], "kicks_that_left_damage_eV": []}], "structures": {"about": "Lengths are in Å, positions are Cartesian, and atoms are counted from 0.", "primitive_cell": {"symbols": ["Al", "Sb"], "cell": [[0.0, 3.0907, 3.0907], [3.0907, 0.0, 3.0907], [3.0907, 3.0907, 0.0]], "positions": [[0.0, 0.0, 0.0], [1.5453, 1.5453, 1.5453]]}, "struck_atom_of_the_primitive_cell": 0, "supercell_in_primitive_vectors": [[-5, 2, 2], [-2, 5, -1], [2, 1, -5]], "struck_atom_of_the_supercell": {"number": 0, "starts_at": [15.453, -12.363, -3.091]}, "supercell_after_the_kick_of_11.9_eV": {"symbols": ["Al", "Sb", "Al", "Sb", "Al", "Sb", "Al", "Sb", "Al", "Sb", "Al", "Sb", "Al", "Sb", "Al", "Sb", "Al", "Sb", "Al", "Sb", "Al", "Sb", "Al", "Sb", "Al", "Sb", "Al", "Sb", "Al", "Sb", "Al", "Sb", "Al", "Sb", "Al", "Sb", "Al", "Sb", "Al", "Sb", "Al", "Sb", "Al", "Sb", "Al", "Sb", "Al", "Sb", "Al", "Sb", "Al", "Sb", "Al", "Sb", "Al", "Sb", "Al", "Sb", "Al", "Sb", "Al", "Sb", "Al", "Sb", "Al", "Sb", "Al", "Sb", "Al", "Sb", "Al", "Sb", "Al", "Sb", "Al", "Sb", "Al", "Sb", "Al", "Sb", "Al", "Sb", "Al", "Sb", "Al", "Sb", "Al", "Sb", "Al", "Sb", "Al", "Sb", "Al", "Sb", "Al", "Sb", "Al", "Sb", "Al", "Sb", "Al", "Sb", "Al", "Sb", "Al", "Sb", "Al", "Sb", "Al", "Sb", "Al", "Sb", "Al", "Sb", "Al", "Sb", "Al", "Sb", "Al", "Sb", "Al", "Sb", "Al", "Sb", "Al", "Sb", "Al", "Sb", "Al", "Sb", "Al", "Sb", "Al", "Sb", "Al", "Sb", "Al", "Sb", "Al", "Sb", "Al", "Sb", "Al", "Sb"], "cell": [[12.3627, -9.272, -9.272], [12.3627, -9.272, 9.272], [-12.3627, -9.272, 9.272]], "positions": [[18.49, -9.33, -3.07], [15.58, -12.23, -2.95], [15.5, -15.47, 0.05], [17.03, -13.9, 1.57], [15.46, -18.55, 3.09], [16.99, -17.0, 4.64], [18.54, -15.46, 3.1], [20.09, -13.91, 4.64], [15.46, -21.62, 6.19], [17.0, -20.08, 7.73], [9.27, -9.28, -6.18], [10.81, -7.73, -4.64], [9.27, -12.35, -3.08], [10.82, -10.81, -1.54], [12.35, -9.22, -3.04], [13.91, -7.7, -1.52], [9.27, -15.45, -0.01], [10.81, -13.92, 1.55], [12.35, -12.32, 0.05], [13.91, -10.78, 1.57], [9.28, -18.55, 3.08], [10.81, -17.0, 4.64], [12.36, -15.46, 3.1], [13.91, -13.9, 4.64], [15.45, -12.36, 3.08], [17.01, -10.82, 4.62], [9.26, -21.64, 6.18], [10.81, -20.09, 7.73], [12.35, -18.55, 6.18], [13.9, -17.0, 7.72], [15.45, -15.45, 6.18], [17.0, -13.91, 7.72], [9.29, -24.74, 9.27], [10.82, -23.18, 10.82], [6.18, -9.27, -3.09], [7.73, -7.72, -1.55], [3.09, -15.44, 0.0], [4.64, -13.9, 1.53], [6.18, -12.35, 0.0], [7.74, -10.81, 1.54], [9.28, -9.26, 0.0], [10.82, -7.72, 1.55], [3.14, -18.49, 3.08], [4.67, -16.97, 4.64], [6.18, -15.44, 3.08], [7.73, -13.9, 4.63], [9.27, -12.36, 3.09], [10.81, -10.81, 4.65], [12.35, -9.27, 3.1], [13.91, -7.72, 4.64], [4.78, -19.95, 7.87], [7.72, -17.01, 7.7], [9.26, -15.45, 6.19], [10.82, -13.91, 7.72], [12.36, -12.36, 6.18], [13.92, -10.82, 7.72], [6.13, -21.61, 9.21], [7.73, -20.11, 10.8], [9.25, -18.54, 9.26], [10.81, -17.01, 10.81], [-0.01, -12.36, 0.0], [1.55, -10.82, 1.54], [3.08, -9.27, 0.0], [4.64, -7.73, 1.55], [6.18, -6.18, 0.0], [7.73, -4.64, 1.55], [0.0, -15.45, 3.1], [1.55, -13.91, 4.64], [3.09, -12.37, 3.09], [4.64, -10.83, 4.64], [6.18, -9.28, 3.09], [7.72, -7.73, 4.63], [3.09, -15.46, 6.18], [4.64, -13.92, 7.73], [6.18, -12.37, 6.19], [7.73, -10.82, 7.74], [9.27, -9.27, 6.19], [10.83, -7.74, 7.73], [3.11, -18.59, 9.22], [4.62, -17.01, 10.81], [6.18, -15.48, 9.27], [7.72, -13.92, 10.82], [9.27, -12.37, 9.28], [10.82, -10.81, 10.81], [6.19, -18.55, 12.33], [7.72, -17.01, 13.9], [-0.01, -6.19, -0.01], [1.55, -4.64, 1.53], [3.1, -3.08, -0.01], [4.64, -1.54, 1.54], [-3.1, -12.35, 3.09], [-1.54, -10.82, 4.64], [-0.01, -9.29, 3.08], [1.54, -7.75, 4.63], [3.06, -6.21, 3.07], [4.69, -4.7, 4.57], [-3.09, -15.44, 6.18], [-1.55, -13.89, 7.73], [0.0, -12.36, 6.18], [1.56, -10.83, 7.73], [3.1, -9.29, 6.18], [4.64, -7.74, 7.73], [6.22, -6.19, 6.23], [7.75, -4.64, 7.75], [-0.01, -15.43, 9.27], [1.55, -13.9, 10.82], [3.1, -12.37, 9.28], [4.64, -10.82, 10.82], [6.19, -9.28, 9.28], [7.73, -7.73, 10.82], [3.1, -15.46, 12.36], [4.63, -13.9, 13.92], [6.18, -12.37, 12.37], [7.72, -10.82, 13.91], [3.1, -18.54, 15.44], [4.63, -16.99, 16.99], [0.02, -0.01, -0.01], [1.54, 1.55, 1.55], [-3.1, -6.19, 3.08], [-1.56, -4.63, 4.64], [-0.02, -3.12, 3.06], [1.49, -1.48, 4.57], [-6.18, -12.36, 6.18], [-4.64, -10.81, 7.73], [-3.1, -9.27, 6.17], [-1.55, -7.74, 7.73], [-0.03, -6.21, 6.14], [1.48, -4.7, 7.79], [-3.09, -12.35, 9.27], [-1.53, -10.82, 10.81], [0.01, -9.28, 9.27], [1.54, -7.73, 10.82], [-3.09, -15.45, 12.37], [-1.54, -13.91, 13.91], [0.0, -12.36, 12.37], [1.54, -10.81, 13.91], [0.01, -15.45, 15.46], [1.54, -13.9, 17.0], [-6.18, -6.18, 6.18], [-4.64, -4.63, 7.72], [-6.18, -9.25, 9.26], [-4.63, -7.72, 10.82], [-6.14, -12.32, 12.35], [-4.61, -10.79, 13.91]]}}, "notes_on_the_results": {"doubts": ["The damage at 11.9 eV lies in a narrow window, since the next stronger kick that was tried, 14.3 eV, left none."]}, "run_times": ["r²SCAN relaxation of the crystal's own cell in VASP (2 atoms): 74 s on 16 vCPUs (Intel Xeon).", "r²SCAN relaxation in VASP (144 atoms): 1,142 s on 32 vCPUs (AMD EPYC).", "a leg of a r²SCAN trajectory in VASP, 26 runs (144 atoms): 196 to 3,702 s each on 32 vCPUs (AMD EPYC, Intel Xeon).", "r²SCAN relaxation after a trajectory, in VASP, 2 runs (144 atoms): 424 to 433 s each on 32 vCPUs (AMD EPYC, Intel Xeon).", "single points in VASP (r²SCAN, PBEsol, RPBE), 3 runs (144 atoms): 150 to 271 s each on 32 vCPUs (AMD EPYC).", "single point in VASP (r²SCAN), 4 runs (144 atoms): 183 to 715 s each on 32 vCPUs (AMD EPYC, Intel Xeon).", "single points in VASP (r²SCAN, HSE06), 3 runs (144 atoms): 1,514 to 2,502 s each on 32 vCPUs (AMD EPYC, Intel Xeon).", "r²SCAN single point in VASP, with Bader's charges by critic2 (144 atoms): 187 s on 32 vCPUs (AMD EPYC)."]}